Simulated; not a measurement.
{"material": "amorphous SiO₂/largely crystalline HfO₂ with an oxide layer of Pa", "family": "dipole layers between amorphous silica and largely crystalline hafnia", "design": {"dopant": "Pa", "codopant": null, "share": 50}, "added_cations_1e14_per_cm2": {"Pa": 7.26}, "method": "Learned potentials made this structure. NEP89 quenched the two films, and PET-MAD relaxed them, and then, with every mass set to 25 u, melted the middle of the stack at 5000 K, held it at 3200 K for 4.5 ps, cooled it to 1400 K in 9 ps and then to 100 K, and relaxed it. r²SCAN at 500 eV (PAW, Γ point, dipole correction) then relaxed it for up to 12 steps, towards 0.12 eV/Å. Atoms tagged 0 stayed where the potentials put them, and those tagged 2 moved as one body. The undoped stacks' and crystalline oxides' values were calculated beforehand in the DFT code, with the same PAW files. A threshold shift is the vacuum step of a blank, which is the same stack with a layer of HfO₂, less this stack's.", "check_against_measurements": "This method missed its check: for six elements, differences between mean shifts were 0.32 V off, where 0.25 was allowed and predicting no change gives 0.44. That supports a large change's direction, and not its size. The other quantities are unchecked. No measured shift was compared for Pa.", "limits": "There is no silicon channel, gate metal or fixed charge, and the layer was put at the interface by hand. The potentials have no explicit long-range electrostatics. PET-MAD's energies favour large dipoles more than r²SCAN's do, so it probably exaggerates differences between layers. The slab's free faces can set its gap. The melt's height is fixed by an assumed volume for each oxide, which the added thickness mostly repeats.", "note": "This is one small glass. Its step scatters from glass to glass by 0.6 to 1.2 V, depending on the layer, so only the mean of many is a prediction. A state's shares are as the DFT code divides it among the atoms, and another division would give other shares.", "zero_of_the_shifts": "The blank only adds HfO₂ to HfO₂, which should shift nothing, yet its vacuum step lies 0.26 ± 0.05 V from that of the stack with no layer, for an unknown cause. So the zero of these shifts is unsure by about that much, and those from the blank were mostly more negative than the measured ones.", "threshold_shift_of_all_cells_V": {"mean": -0.263, "standard_error": 0.056, "cells": 127, "mean_from_the_stack_with_no_layer": 0.001}, "r2SCAN": {"vacuum_step_hafnia_less_silica_eV": -1.241, "slab_gap_eV": 2.757, "highest_filled_state_shares": {"O": 0.68, "Si": 0.0, "Hf": 0.01, "Pa": 0.31}, "lowest_empty_state_shares": {"O": 0.14, "Si": 0.0, "Hf": 0.01, "Pa": 0.85}, "threshold_shift_V": -0.617, "largest_force_left_eV_per_angstrom": 0.116, "dopants": {"Pa": {"effective_coordination_number": 4.75, "oxygen_bond_angstrom": 2.137, "share_of_its_oxygens_on_Si": 0.38, "share_of_its_oxygens_on_Hf": 0.5}}, "Si_O_Si_bridges": 40, "oxygens_on_one_Si": 16, "O_O_bonds": 0}, "structure_from_the_learned_potentials": {"cell_angstrom": [10.5, 10.5, 30.0], "elements": "O O Si O Si O O O O O Si Si O O O O O O O Si O O Si O O O O O Si O O O O Si O Si O Si O O Si O O O Si O O O Si O Si Si Si Si Si O O O O O O O O O Si Si Si Si O Si O Si Hf O O O Hf Hf O O O O O O Hf Hf O O O O O O O O O O O O O O O Hf Hf O O Hf Hf O O Hf Hf O O O Hf O O Hf Hf Hf O Hf O O O O O Hf O O Hf Hf O Hf O O O O Hf Hf O O Hf Hf O Pa O O Pa O Pa O Pa O Pa O Pa O O O Pa O O O O O O O O Pa O O", "tags": "0001001101111000001110110011010100000101011001001011111111001111100000001122122121212221211112212222221121111222212211221121211222112111121211121111111111111111111111111111", "positions_angstrom": [[3.497, 2.172, 6.383], [4.709, 10.22, 8.71], [0.591, 2.062, 8.745], [7.409, 2.535, 9.546], [2.102, 1.363, 6.393], [1.678, 7.81, 5.285], [0.853, 2.235, 10.355], [2.932, 3.658, 11.623], [9.574, 1.588, 8.401], [8.659, 0.398, 10.559], [6.758, 3.98, 9.904], [8.912, 5.375, 11.836], [5.41, 3.831, 10.79], [1.025, 2.388, 5.728], [9.637, 4.157, 6.476], [4.038, 8.484, 5.937], [7.383, 0.137, 8.352], [5.687, 0.768, 6.543], [4.935, 8.181, 10.688], [4.208, 4.671, 11.524], [9.77, 6.258, 10.724], [10.448, 8.305, 9.018], [4.57, 0.997, 9.727], [7.79, 4.734, 10.882], [1.365, 6.654, 7.666], [8.922, 6.267, 8.097], [8.245, 8.242, 10.132], [2.342, 7.832, 9.95], [2.509, 8.99, 6.043], [4.747, 3.297, 16.308], [2.26, 10.498, 5.518], [3.164, 1.376, 10.353], [4.19, 7.248, 8.314], [8.236, 1.189, 9.22], [9.948, 6.637, 5.75], [6.011, 10.142, 7.684], [7.526, 5.428, 6.056], [3.906, 7.266, 9.878], [5.747, 3.474, 6.458], [3.14, 9.536, 11.937], [4.978, 2.168, 6.998], [4.627, 5.476, 12.873], [9.721, 4.297, 12.779], [4.911, 2.234, 8.641], [9.001, 5.64, 6.605], [7.022, 7.612, 14.841], [5.216, 6.1, 6.418], [1.629, 1.094, 7.942], [4.558, 10.152, 17.462], [0.963, 3.523, 8.105], [4.746, 9.458, 11.722], [9.301, 7.188, 9.433], [7.94, 6.294, 14.664], [2.198, 2.24, 11.315], [1.254, 1.01, 14.125], [3.799, 5.781, 10.414], [5.378, 0.21, 16.211], [1.989, 3.57, 14.713], [6.573, 4.87, 8.511], [2.074, 9.091, 7.596], [10.445, 9.137, 11.452], [5.354, 0.338, 11.039], [8.228, 9.396, 12.638], [9.71, 3.622, 15.603], [8.867, 9.404, 11.145], [6.244, 4.941, 6.904], [4.938, 7.596, 6.946], [1.471, 7.997, 8.591], [6.199, 8.6, 7.218], [1.042, 6.544, 6.067], [1.518, 5.007, 5.783], [0.704, 3.779, 6.503], [9.637, 7.949, 20.942], [4.383, 0.061, 21.002], [6.236, 6.561, 22.9], [9.736, 4.038, 22.71], [2.653, 0.829, 20.029], [7.985, 5.446, 23.192], [7.981, 9.325, 24.646], [7.529, 7.914, 20.608], [6.235, 4.037, 22.708], [7.967, 5.358, 21.091], [2.735, 6.56, 22.901], [7.985, 0.122, 20.989], [4.485, 5.447, 23.192], [0.984, 0.198, 23.178], [7.988, 6.886, 24.712], [8.704, 0.999, 18.238], [9.734, 1.318, 22.892], [1.14, 7.937, 17.498], [10.428, 7.671, 13.912], [10.154, 1.348, 14.104], [4.496, 5.407, 21.095], [4.482, 9.326, 24.649], [4.485, 6.885, 24.715], [8.725, 4.486, 18.367], [6.232, 9.289, 22.696], [4.483, 4.072, 24.661], [9.735, 6.563, 22.89], [4.483, 1.63, 24.706], [9.735, 9.292, 22.694], [6.236, 8.036, 24.282], [9.421, 2.858, 17.622], [4.975, 7.883, 20.484], [2.735, 9.287, 22.695], [2.914, 6.747, 17.426], [9.742, 0.682, 19.986], [9.826, 2.683, 19.828], [1.115, 9.896, 13.891], [0.984, 5.446, 23.19], [9.735, 8.034, 24.277], [0.986, 4.072, 24.662], [0.984, 1.63, 24.708], [2.897, 2.744, 19.781], [2.735, 8.035, 24.283], [2.734, 1.313, 22.89], [3.391, 4.781, 18.13], [2.88, 8.151, 20.78], [9.735, 2.779, 24.29], [6.234, 2.779, 24.288], [5.923, 4.306, 19.192], [1.66, 9.97, 17.28], [7.983, 4.072, 24.664], [7.506, 2.568, 16.655], [2.733, 4.036, 22.707], [1.004, 4.983, 20.967], [0.972, 0.42, 21.102], [4.483, 0.197, 23.176], [0.98, 6.885, 24.712], [6.234, 1.313, 22.894], [6.216, 9.5, 20.546], [7.235, 0.434, 16.921], [7.984, 1.63, 24.71], [2.876, 4.665, 20.22], [9.819, 6.547, 19.459], [1.017, 7.786, 21.319], [2.971, 7.651, 14.22], [0.983, 9.325, 24.648], [9.628, 4.596, 20.3], [7.984, 0.2, 23.177], [5.374, 8.95, 13.111], [0.94, 3.266, 17.557], [6.268, 6.189, 20.236], [2.734, 2.779, 24.286], [2.509, 9.371, 19.341], [9.454, 7.721, 17.628], [6.764, 6.491, 18.289], [7.993, 8.989, 17.013], [6.196, 4.665, 17.266], [9.188, 6.443, 15.726], [8.346, 2.783, 14.294], [7.099, 4.964, 15.105], [4.936, 7.194, 14.277], [1.534, 6.008, 12.693], [0.771, 5.186, 14.392], [4.612, 6.315, 16.266], [2.76, 3.12, 16.76], [0.904, 0.725, 18.59], [7.934, 0.48, 15.077], [1.928, 1.605, 12.774], [9.313, 9.466, 14.434], [3.438, 0.774, 17.929], [7.127, 2.412, 13.0], [1.935, 1.021, 15.642], [10.36, 9.656, 16.277], [8.213, 6.261, 13.038], [3.619, 8.864, 17.042], [5.805, 10.046, 18.569], [9.742, 9.155, 19.361], [1.559, 8.22, 12.538], [2.701, 6.65, 19.449], [1.727, 5.695, 16.229]]}, "structure_after_r2SCAN": {"cell_angstrom": [10.5, 10.5, 30.0], "elements": "O O Si O Si O O O O O Si Si O O O O O O O Si O O Si O O O O O Si O O O O Si O Si O Si O O Si O O O Si O O O Si O Si Si Si Si Si O O O O O O O O O Si Si Si Si O Si O Si Hf O O O Hf Hf O O O O O O Hf Hf O O O O O O O O O O O O O O O Hf Hf O O Hf Hf O O Hf Hf O O O Hf O O Hf Hf Hf O Hf O O O O O Hf O O Hf Hf O Hf O O O O Hf Hf O O Hf Hf O Pa O O Pa O Pa O Pa O Pa O Pa O O O Pa O O O O O O O O Pa O O", "tags": "0001001101111000001110110011010100000101011001001011111111001111100000001122122121212221211112212222221121111222212211221121211222112111121211121111111111111111111111111111", "positions_angstrom": [[3.497, 2.172, 6.383], [4.709, 10.22, 8.71], [0.591, 2.062, 8.745], [7.422, 2.538, 9.541], [2.102, 1.363, 6.393], [1.678, 7.81, 5.285], [0.82, 2.233, 10.349], [2.897, 3.686, 11.545], [9.574, 1.588, 8.401], [8.647, 0.38, 10.535], [6.742, 3.967, 9.877], [9.018, 5.254, 11.68], [5.385, 3.808, 10.731], [1.025, 2.388, 5.728], [9.637, 4.157, 6.476], [4.038, 8.484, 5.937], [7.383, 0.137, 8.352], [5.687, 0.768, 6.543], [4.904, 8.171, 10.74], [4.191, 4.656, 11.442], [9.837, 6.217, 10.631], [10.448, 8.305, 9.018], [4.552, 1.006, 9.71], [7.754, 4.791, 10.82], [1.365, 6.654, 7.666], [8.922, 6.267, 8.097], [8.216, 8.189, 10.065], [2.33, 7.832, 9.959], [2.509, 8.99, 6.043], [4.488, 3.369, 16.328], [2.26, 10.498, 5.518], [3.139, 1.386, 10.316], [4.19, 7.248, 8.314], [8.236, 1.189, 9.22], [9.948, 6.637, 5.75], [6.011, 10.142, 7.684], [7.526, 5.428, 6.056], [3.896, 7.276, 9.872], [5.747, 3.474, 6.458], [3.083, 9.577, 11.871], [4.978, 2.168, 6.998], [4.647, 5.451, 12.775], [9.805, 4.087, 12.489], [4.911, 2.234, 8.641], [9.001, 5.64, 6.605], [7.139, 7.68, 14.513], [5.216, 6.1, 6.418], [1.629, 1.094, 7.942], [4.341, 10.368, 17.17], [0.963, 3.523, 8.105], [4.691, 9.513, 11.71], [9.313, 7.176, 9.395], [7.943, 6.29, 14.538], [2.18, 2.266, 11.266], [1.137, 1.037, 13.984], [3.796, 5.778, 10.351], [5.148, 0.368, 15.888], [1.79, 3.662, 14.672], [6.573, 4.87, 8.511], [2.074, 9.091, 7.596], [10.282, 9.168, 11.603], [5.332, 0.363, 11.021], [7.95, 9.343, 12.481], [9.538, 3.605, 15.279], [8.754, 9.37, 11.081], [6.244, 4.941, 6.904], [4.938, 7.596, 6.946], [1.471, 7.997, 8.591], [6.199, 8.6, 7.218], [1.042, 6.544, 6.067], [1.518, 5.007, 5.783], [0.704, 3.779, 6.503], [9.311, 8.161, 20.649], [4.088, 0.32, 20.672], [5.896, 6.804, 22.559], [9.396, 4.281, 22.369], [2.364, 1.084, 19.761], [7.646, 5.688, 22.851], [7.642, 9.568, 24.305], [7.211, 8.134, 20.314], [5.896, 4.279, 22.367], [7.659, 5.585, 20.77], [2.396, 6.803, 22.561], [7.67, 0.341, 20.651], [4.145, 5.689, 22.851], [0.644, 0.441, 22.837], [7.649, 7.129, 24.371], [8.472, 1.154, 17.9], [9.395, 1.56, 22.551], [0.936, 8.093, 17.212], [10.431, 7.723, 13.911], [10.023, 1.268, 13.8], [4.141, 5.646, 20.768], [4.143, 9.568, 24.309], [4.146, 7.128, 24.374], [8.35, 4.596, 18.02], [5.893, 9.532, 22.356], [4.144, 4.315, 24.32], [9.396, 6.806, 22.549], [4.143, 1.873, 24.366], [9.396, 9.535, 22.354], [5.896, 8.278, 23.942], [9.204, 3.017, 17.308], [4.639, 8.116, 20.142], [2.396, 9.529, 22.355], [2.763, 6.959, 17.113], [9.426, 0.886, 19.674], [9.499, 2.876, 19.53], [1.13, 9.911, 13.838], [0.644, 5.689, 22.85], [9.396, 8.276, 23.936], [0.646, 4.315, 24.322], [0.645, 1.872, 24.368], [2.564, 2.998, 19.342], [2.396, 8.278, 23.942], [2.394, 1.556, 22.55], [3.19, 5.046, 17.876], [2.539, 8.355, 20.468], [9.395, 3.022, 23.949], [5.895, 3.021, 23.947], [5.694, 4.461, 19.002], [1.412, 10.159, 17.059], [7.644, 4.314, 24.324], [7.294, 2.67, 16.282], [2.394, 4.279, 22.366], [0.655, 5.197, 20.634], [0.654, 0.676, 20.776], [4.144, 0.44, 22.835], [0.64, 7.128, 24.371], [5.895, 1.556, 22.553], [5.905, 9.713, 20.226], [7.028, 0.554, 16.569], [7.645, 1.873, 24.37], [2.533, 4.92, 19.893], [9.466, 6.746, 19.153], [0.687, 7.968, 21.044], [3.064, 7.762, 14.035], [0.644, 9.567, 24.308], [9.294, 4.793, 19.971], [7.645, 0.442, 22.836], [5.313, 9.046, 13.113], [0.635, 3.725, 17.369], [5.945, 6.403, 19.954], [2.395, 3.022, 23.945], [2.137, 9.633, 19.09], [9.299, 7.92, 17.342], [6.427, 6.657, 18.034], [7.778, 9.11, 16.684], [6.019, 4.762, 17.092], [9.126, 6.374, 15.653], [8.146, 2.76, 13.98], [6.897, 5.1, 14.902], [4.993, 7.188, 14.082], [1.5, 6.072, 12.65], [0.558, 5.216, 14.274], [4.549, 6.496, 16.052], [2.506, 3.237, 16.744], [0.653, 1.051, 18.253], [7.782, 0.556, 14.74], [1.933, 1.654, 12.732], [9.21, 9.547, 14.142], [3.231, 0.971, 17.7], [6.954, 2.479, 12.646], [1.695, 1.175, 15.528], [10.113, 9.801, 16.073], [8.494, 6.084, 13.009], [3.389, 9.069, 16.851], [5.599, 10.261, 18.249], [9.513, 9.348, 19.059], [1.544, 8.231, 12.517], [2.344, 6.883, 19.136], [1.654, 5.94, 15.876]]}, "run_times": ["melt and quench of 2 cells with the learned potential PET-MAD, 64 runs (172 atoms): 2,159 to 5,336 s each on 4 vCPUs (AMD EPYC, Intel Xeon).", "r²SCAN relaxation, 128 runs (172 atoms): 265 to 5,356 s each on 16 vCPUs (AMD EPYC, Intel Xeon).", "HSE06 single point, 4 runs (172 atoms): 489 to 1,378 s each on 16 vCPUs (AMD EPYC, Intel Xeon)."]}